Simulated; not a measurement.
{"formula": "Sr2FeMoO6", "space_group": "I4/m", "property": "electric field gradients and quadrupole couplings", "method": {"name": "r²SCAN+U (U = 2.5 eV on Fe and 2.7 eV on Mo)", "program": "dft", "known_error": "In our tests on 74 crystals, none a known magnet or with a U, 83 quadrupole couplings lay typically 10% from the measured ones, but small ones can be far off, and in four salts with nearly degenerate d orbitals Fe's Mössbauer splittings were mostly 1.6 to 3 times too large."}, "notes": ["The gradients are for atoms at rest. Vzz is the tensor's principal value of largest size. A coupling is the size of eQVzz/h, for the isotope's tabulated quadrupole moment Q (Stone, IAEA, INDC(NDS)-0833, 2021). A site's number counts its element's sites in the structure's order.", "The remaining notes are on the crystal's structure and ground state.", "The gap in r²SCAN+U may be too narrow, but a U on Mo or W can also open a gap in a crystal that is really a metal.", "r²SCAN+U can choose the wrong magnetic order, or give one to a crystal that really has none."], "caution": "The crystal's structure or ground state is in some doubt; see the notes after the results.", "structure": {"cell": {"a": 5.608, "c": 7.861}, "sites": [["Sr", "4d", 0, 0.5, 0.25], ["Fe", "2a", 0, 0, 0], ["Mo", "2b", 0, 0, 0.5], ["O", "4e", 0, 0, 0.2583], ["O", "8h", 0.2147, 0.2866, 0]], "relaxed_in": "r²SCAN+U (U = 2.5 eV on Fe and 2.7 eV on Mo)", "starting_structure": "a calculated one from the Materials Project"}, "values": {"sites": {"Sr": {"Vzz_1e21_V_per_m2": -5.38, "asymmetry": 0.0, "isotope": "87Sr", "quadrupole_coupling_size_MHz": 39.7, "highest_NQR_line_MHz": 6.61}, "Fe": {"Vzz_1e21_V_per_m2": 3.64, "asymmetry": 0.0}, "Mo": {"Vzz_1e21_V_per_m2": 6.6, "asymmetry": 0.0, "isotope": "95Mo", "quadrupole_coupling_size_MHz": 3.51, "highest_NQR_line_MHz": 1.05}, "O1": {"Vzz_1e21_V_per_m2": 1.91, "asymmetry": 0.0, "Vzz_axis": "along c (along its bonds to Fe and Mo)", "isotope": "17O", "quadrupole_coupling_size_MHz": 1.18, "highest_NQR_line_MHz": 0.355}, "O2": {"Vzz_1e21_V_per_m2": 4.55, "asymmetry": 0.74, "Vzz_axis": "at right angles to c (along its bonds to Fe and Mo)", "isotope": "17O", "quadrupole_coupling_size_MHz": 2.82, "highest_NQR_line_MHz": 0.778}}}, "ground_state": {"method": "r²SCAN+U", "program": "dft", "energy_above_hull_meV_per_atom": 10, "magnetic_order": "antiferromagnetic", "kind_of_order_is_decided_in_this_method": false}, "notes_on_the_results": {"notes": ["By Löwdin's projections, O1's p orbital along the axis of Vzz holds 1.63 electrons, and the two across it 1.67 each on average; O2's p orbital along the axis of Vzz holds 1.62 electrons, and the two across it 1.71 each on average. These counts move charge from anions to cations, so they compare only between sites with like neighbours, and to about 0.03 electron. In our tests an imbalance of under 0.2 electron followed the gradient poorly.", "The gradients are those of the magnetic state, whose order, uneven filling of the orbitals or slight distortion can give a site a gradient or an asymmetry that the structure's symmetry forbids. Where it makes a site's atoms differ, the largest is given. Vzz runs from +1.76 to +1.91 at O1. An NQR line leaves out the hyperfine field of that order, which would split it.", "The remaining notes are on the crystal's structure and ground state.", "The crystal lies 10 meV per atom above another structure of this formula, one from our own calculations in space group P2_1/c.", "The magnetic order is undecided, since the lowest states are too close to rank with confidence.", "The electrons with a U may settle in several states, and this is the lowest that a search found in this cell."]}, "run_times": {"this_property": ["r²SCAN+U single point with electric field gradients (40 atoms, 128 k-points, spin-polarised): 45 s on 16 vCPUs (AMD EPYC).", "r²SCAN+U single point (40 atoms, 128 k-points, spin-polarised): 37 s on 16 vCPUs (AMD EPYC).", "Together these used 22 vCPU-minutes."]}}